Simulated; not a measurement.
{"formula": "CaZnMn(AsO4)2(OH)·H2O", "space_group": "P1", "property": "Bader charges", "method": {"name": "r²SCAN+U (U = 1.7 eV on Mn), with Bader's analysis of the density", "program": "our DFT code", "known_error": "In our tests on over 100 crystals, our DFT code's and VASP's mean charges of an element differed by 0.01 e in the median, and by about 0.3 e at most, in perchlorates, where our DFT code's match a calculation with all the electrons."}, "notes": ["Sites are numbered by element in the order of the structure's list, and are given only where an element's atoms differ by 0.05 e or more.", "A Bader charge is not an oxidation state: in a salt it's usually smaller, and in an alloy it also counts how the atoms share the space.", "Our own script averages the atoms' charges, and gives any maximum of the density on a bond between two like atoms of a non-metal or metalloid to those atoms.", "The remaining notes are on the crystal's structure and ground state.", "In our tests on oxides, the gap in r²SCAN with a U missed measured ones by 0.5 eV on average, and was about as often too wide as too narrow.", "r²SCAN+U can choose the wrong magnetic order, or give one to a crystal that really has none."], "structure": {"cell": {"a": 5.473, "b": 5.531, "c": 7.312, "alpha": 111.13, "beta": 96.38, "gamma": 109.9}, "sites": [["Ca", "1a", -0.0009, 0.0002, 0.0003], ["Zn", "1a", 0.9977, 0.9851, 0.496], ["Mn", "1a", 0.5043, 0.4986, 0.4979], ["H", "1a", 0.0303, 0.4926, 0.5209], ["H", "1a", 0.2088, 0.544, 0.7463], ["H", "1a", 0.79, 0.4553, 0.2649], ["As", "1a", 0.4136, 0.7882, 0.2006], ["As", "1a", 0.5855, 0.2093, 0.798], ["O", "1a", 0.1698, 0.4427, 0.5906], ["O", "1a", 0.2458, 0.7051, 0.967], ["O", "1a", 0.2481, 0.0768, 0.762], ["O", "1a", 0.3096, 0.032, 0.3489], ["O", "1a", 0.3202, 0.4947, 0.2532], ["O", "1a", 0.6779, 0.5044, 0.747], ["O", "1a", 0.6841, 0.9643, 0.6454], ["O", "1a", 0.7504, 0.923, 0.2373], ["O", "1a", 0.7532, 0.2909, 0.0303], ["O", "1a", 0.8296, 0.5547, 0.4167]], "relaxed_in": "r²SCAN+U (U = 1.7 eV on Mn)", "starting_structure": "a calculated one from the Materials Project"}, "values": {"mean_charges_e": {"Ca": 1.68, "Zn": 1.42, "Mn": 1.9, "H": 0.67, "As": 2.83, "O": -1.27}, "charges_of_unlike_sites_e": {"O1": -1.29, "O2": -1.27, "O3": -1.27, "O4": -1.3, "O5": -1.23, "O6": -1.24, "O7": -1.3, "O8": -1.26, "O9": -1.27, "O10": -1.24}, "mean_basin_volumes_Å3": {"Ca": 12.2, "Zn": 8.7, "Mn": 7.9, "H": 1.2, "As": 7.6, "O": 14.0}}, "ground_state": {"method": "r²SCAN+U", "program": "our DFT code", "energy_above_hull_meV_per_atom": 0, "magnetic_order": "antiferromagnetic"}, "run_times": {"this_property": ["Our DFT code, r²SCAN+U single point with Bader charges (36 atoms, 120 k-points, spin-polarised): 3.6 min on 16 vCPUs (Intel Xeon)."]}}